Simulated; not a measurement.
{"formula": "Rb4CdV5O15Cl", "space_group": "P4", "property": "large polarons", "method": {"name": "r²SCAN, by Fröhlich's model and Feynman's solution of it, from the band masses, the Born charges and the vibrations at Γ", "program": "dft", "known_error": "In our tests on six simple semiconductors and halides, the electrons' coupling lay within 20% of the value that follows from measurements in five (listed by Devreese, arXiv:cond-mat/0004497) and was half of it in CuCl (whose measured phonon we took from memory), and holes, edges of d or f bands and compounds of Pb, Bi or Po weren't tested."}, "notes": ["Masses are in electron masses, at the polar phonons' energy from each band edge, and α is the Fröhlich coupling. The model leaves out short-range forces, which can trap a carrier whatever its α.", "The remaining notes are on the crystal's structure and ground state.", "In our tests on thirteen oxides of pentavalent V, the gap in r²SCAN was from 13% narrower than the measured one to 30% wider, and more often wider."], "values": {"electron_frohlich_coupling": 14.3, "electron_polaron_binding_meV": null, "electron_polaron_mass_m_e": null, "hole_frohlich_coupling": 11.9, "hole_polaron_binding_meV": null, "hole_polaron_mass_m_e": null, "mean_longitudinal_polar_phonon_meV": 42}, "structure": {"cell": {"a": 9.14, "c": 5.579}, "sites": [["Rb", "4d", 0.164, 0.325, 0], ["Cd", "1a", 0, 0, 0.5659], ["V", "1b", 0.5, 0.5, 0.5464], ["V", "4d", 0.1426, 0.6175, 0.5212], ["O", "1b", 0.5, 0.5, 0.2626], ["O", "2c", 0, 0.5, 0.6338], ["O", "4d", 0.1135, 0.7865, 0.624], ["O", "4d", 0.1415, 0.6155, 0.2285], ["O", "4d", 0.3097, 0.5529, 0.6354], ["Cl", "1a", 0, 0, 0.1016]], "relaxed_in": "r²SCAN", "starting_structure": "a measured one from the Crystallography Open Database"}, "ground_state": {"method": "r²SCAN", "program": "dft", "energy_above_hull_meV_per_atom": 0, "magnetic_order": "none"}, "notes_on_the_results": {"notes": ["ε∞ is 3.30 and ε₀ is 10.7, and 1/ε∞ − 1/ε₀, as a mean over directions, is 0.209. The longitudinal polar modes that screen most lie between 10 and 120 meV. One mean stands for them only roughly.", "Electrons, at Z: the conductivity mass is 12, and α uses ⟨√m⟩² = 11. Summed over the polar modes, α is 14.34, and with a mean phonon of 40 meV the length √(ħ/2mω) is 3.0 Å. The polaron is bound by 979 meV, and its mass is 11000. With the band's anisotropy, the coupling adds to the polaron's mass, to first order, as α = 17.28 would in a round band. By direction and band, the masses run from about 4.9 to 77 or more, so one mass stands for them only roughly. The polaron's binding and mass count as no value, since so strongly coupled a carrier may well trap itself and hop, which a large polaron's model doesn't describe. Many carriers would lie further from the edge than the band was followed, so the conductivity mass and the polaron's mass are rough.", "Holes, at M: the conductivity mass is 5.6, and α uses ⟨√m⟩² = 7.2. Summed over the polar modes, α is 11.90, and with a mean phonon of 38 meV the length √(ħ/2mω) is 3.7 Å. The polaron is bound by 678 meV, and its mass is 5300. With the band's anisotropy, the coupling adds to the polaron's mass, to first order, as α = 17.43 would in a round band. By direction and band, the masses run from about 2.7 to 210 or more, so one mass stands for them only roughly. The polaron's binding and mass count as no value, since so strongly coupled a carrier may well trap itself and hop, which a large polaron's model doesn't describe. Many carriers would lie further from the edge than the band was followed, so the conductivity mass and the polaron's mass are rough.", "Each band within 0.12 eV of an edge is calculated out to 0.4 Å⁻¹ from it, and interpolated smoothly between the calculated directions. The conductivity mass is from the carriers' mean squared speed in those bands, by Boltzmann's weights. Their kT is set to two fifths of the phonons' energy, so that a parabolic band's current would be carried at that energy.", "For the coupling and the range of masses, a band is taken as a parabola in each direction, which understates α and the polaron's mass where it flattens further out. Where it doesn't reach the phonons' energy, the parabola is fitted where it comes nearest to that, and is rough. In the coupling, a split-off band counts by its Boltzmann factor at 300 K, or is left out if it's over 0.04 eV away and flat in some direction. A polaron's mass is the conductivity mass times the factor that Feynman's whole solution gives for the ellipsoid that best fits its band."]}, "run_times": {"this_property": ["r²SCAN DFPT Γ-point phonons, permittivity and Born charges with their ground state (26 atoms, 45 k-points, further k-points of its own for the field's response): 2.8 min on 16 vCPUs (Intel Xeon).", "r²SCAN single point with band energies, 2 runs (26 atoms, 24 k-points, bands at 49 k-points): 30 to 36 s each on 16 vCPUs (Intel Xeon).", "r²SCAN single point with band energies, 4 runs (26 atoms, 24 k-points): from 21 s (bands at 5 k-points) to 31 s (bands at 10 k-points) on 4 vCPUs (Intel Xeon), summing to 1.7 min.", "r²SCAN single point with band energies (26 atoms, 24 k-points, bands at 169 k-points): 3.5 min on 4 vCPUs (Intel Xeon).", "Together these used 82 vCPU-minutes."]}}